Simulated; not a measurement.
{"material": "amorphous Hf₆₃Ta₁₆La₁₄Sc₇ oxide", "family": "amorphous high-κ oxides", "design": {"base": "Hf", "second": "La", "second_percent": 14, "third": "Ta", "third_percent": 16, "fourth": "Sc", "fourth_percent": 7, "nitrogen": 0}, "nominal_atomic_percent": {"Hf": 21.18, "La": 4.71, "O": 66.39, "Sc": 2.35, "Ta": 5.38}, "method": "One cell of this glass, which learned potentials quenched from the melt and DFT then relaxed. One cell's values scatter about the glass's. Springs kept the hot anions from pairing. So fast a quench leaves more disorder than a real glass has, and the composition may really crystallise or unmix. VASP then calculated the cells in r²SCAN+rVV10 at one k-point, without spin. A cell counts as relaxed if no force is over 0.15 eV/Å. A learned potential proposes how the ions follow a strain or a field, and directions in which it slides are pinned. That can leave one cell's modulus a fifth too high. The moduli are Voigt's averages, an upper bound. Neighbours are counted within 1.32 times the cation's usual distance to its three nearest anions, and their means are over the cations. The mean bond length averages each kind of bond's median. The formation energy is from the elements' crystals and molecules, whose runs had their own cutoff and k-meshes, with no correction. The electrons' responses are plain r²SCAN's. The spectrum is of independent electrons on a finer mesh, with the empty bands raised by HSE06's shift. Tauc's line is fitted where α is 30,000 to 200,000 per cm, and no gap is given where it ends well below the cells' lowest transitions. The index is at 633 nm, from ε∞ in a finite field, with that spectrum's dispersion.", "check_against_measurements": {"summary": "Against measurements on dense films and bulk glasses of oxides and oxynitrides, this method's mean error, and its root-mean-square error in a change, were: density 1% low and 5% (45 cases); Young's modulus 18% low and 21% (29 cases); index 1% high and 3% (34 cases); dielectric constant κ 3% low and 37% (76 cases); Tauc gap 13% low and 23% (31 cases, and 1 with no value). Over amorphous materials of all sorts, they were 1% high and 2% for 50 bond lengths, and 1% high and 13% for 53 coordination numbers. No formation energy or thermal conductivity was compared.", "properties": {"density": {"bar": "met", "least_change_taken_as_resolved": "12%"}, "Young's modulus": {"bar": "missed, with an error in a change of 21% (23% among films), against a bar of 11% and 64% for predicting no change", "least_change_taken_as_resolved": "26%"}, "refractive index": {"bar": "missed, with an error in a change of 4.1% among films, against a bar of 3.5% and 19% for predicting no change", "least_change_taken_as_resolved": "7%"}, "dielectric constant κ": {"bar": "missed, with an error in a change of 37% (45% among films), against a bar of 15% and 90% for predicting no change", "least_change_taken_as_resolved": "57%"}, "Tauc gap": {"bar": "missed, with an error in a change of 23%, against a bar of 9% and 39% for predicting no change", "least_change_taken_as_resolved": "26%"}, "mean bond length": {"bar": "missed, with an error in a change of 2.7% among films, against a bar of 2% and 22% for predicting no change", "least_change_taken_as_resolved": "4%"}, "mean coordination number": {"bar": "missed, with an error in a change of 13% (15% among films), against a bar of 10% and 69% for predicting no change", "least_change_taken_as_resolved": "17%"}}}, "atoms_in_the_cell": {"Hf": 21, "La": 5, "O": 65, "Sc": 2, "Ta": 5}, "density_g_per_cm3": 8.635, "youngs_modulus_gpa": 117.344, "mean_coordination": 6.455, "mean_bond_length_angstrom": 2.176, "formation_energy_ev_per_atom": -3.638, "bulk_modulus_gpa": 118.64, "shear_modulus_gpa": 43.944, "failures": [], "structure_from_the_learned_potential": {"cubic_cell_side_angstrom": 10.8, "positions_angstrom": {"Hf": [[2.251, 3.977, 3.443], [5.839, 2.785, 4.385], [2.827, 1.502, 5.276], [0.465, 9.597, 6.395], [9.501, 8.947, 3.567], [4.419, 0.132, 2.173], [9.38, 1.028, 9.311], [6.534, 5.883, 6.143], [1.981, 10.023, 10.355], [1.943, 3.785, 0.031], [9.605, 8.939, 10.763], [6.78, 3.791, 9.376], [9.965, 2.849, 1.43], [8.252, 8.968, 7.592], [6.878, 10.537, 4.989], [1.563, 1.979, 8.161], [7.789, 0.54, 1.916], [0.059, 6.402, 1.699], [5.954, 9.652, 10.006], [1.763, 6.575, 5.23], [2.001, 9.284, 3.464]], "La": [[3.999, 8.733, 7.312], [9.616, 2.776, 5.428], [3.72, 4.728, 7.562], [7.494, 5.828, 2.512], [4.188, 7.017, 0.79]], "O": [[3.999, 1.89, 1.372], [3.217, 0.08, 3.874], [4.766, 8.93, 2.579], [6.189, 5.524, 8.182], [3.23, 6.504, 9.481], [7.386, 1.812, 5.491], [6.756, 7.125, 4.47], [5.983, 5.151, 0.152], [6.302, 7.873, 0.143], [9.371, 6.925, 3.829], [8.702, 1.576, 0.385], [5.399, 3.014, 8.076], [2.975, 7.481, 3.729], [0.283, 10.086, 4.383], [3.288, 4.532, 1.683], [5.607, 4.216, 5.712], [9.068, 4.494, 6.954], [2.311, 1.069, 9.719], [1.127, 3.028, 1.807], [6.27, 2.555, 0.037], [5.313, 9.321, 5.228], [0.254, 5.062, 5.506], [0.763, 8.124, 10.658], [10.774, 6.161, 8.436], [0.502, 8.239, 2.608], [9.894, 10.209, 7.792], [4.735, 6.876, 5.99], [6.06, 0.903, 3.32], [6.081, 10.728, 0.913], [1.249, 2.513, 4.549], [1.679, 8.916, 8.408], [8.111, 4.913, 4.752], [8.069, 10.197, 9.728], [2.877, 4.963, 5.122], [6.122, 3.696, 2.611], [1.579, 3.945, 8.741], [10.696, 2.837, 10.269], [10.784, 10.617, 10.263], [1.633, 0.46, 6.683], [6.345, 8.378, 8.355], [3.93, 9.205, 10.134], [8.741, 9.444, 5.487], [10.368, 2.165, 7.768], [5.006, 1.196, 5.867], [7.717, 2.056, 8.493], [8.856, 7.847, 9.246], [7.128, 10.554, 7.04], [5.199, 6.352, 2.713], [3.824, 3.745, 10.151], [9.337, 10.024, 1.696], [5.139, 0.203, 8.591], [7.621, 9.748, 3.293], [8.19, 7.031, 6.789], [1.156, 5.671, 3.2], [2.264, 6.677, 7.207], [2.232, 8.815, 5.599], [9.124, 7.367, 1.189], [1.124, 5.617, 0.126], [8.945, 1.925, 2.966], [2.968, 2.619, 6.944], [2.499, 10.038, 1.53], [9.58, 4.732, 1.8], [10.739, 7.631, 5.942], [3.86, 2.748, 4.006], [8.434, 4.847, 9.693]], "Sc": [[7.219, 6.705, 9.561], [10.115, 4.31, 8.678]], "Ta": [[6.071, 1.373, 7.489], [4.949, 3.498, 0.975], [1.458, 7.026, 9.048], [4.98, 7.703, 4.047], [9.49, 6.058, 5.662]]}}, "structure_relaxed_by_dft": {"cubic_cell_side_angstrom": 10.76, "positions_angstrom": {"Hf": [[2.247, 3.946, 3.421], [5.841, 2.79, 4.373], [2.85, 1.499, 5.26], [0.51, 9.538, 6.414], [9.458, 8.896, 3.566], [4.398, 0.159, 2.164], [9.35, 1.039, 9.271], [6.503, 5.864, 6.114], [1.971, 10.008, 10.323], [1.968, 3.713, 0.023], [9.568, 8.921, 10.736], [6.744, 3.776, 9.337], [9.924, 2.827, 1.413], [8.219, 8.928, 7.557], [6.843, 10.484, 4.974], [1.578, 1.972, 8.117], [7.754, 0.543, 1.929], [0.061, 6.371, 1.679], [5.939, 9.637, 9.966], [1.759, 6.543, 5.185], [1.973, 9.266, 3.45]], "La": [[3.981, 8.689, 7.316], [9.603, 2.758, 5.38], [3.711, 4.736, 7.551], [7.471, 5.824, 2.482], [4.161, 7.012, 0.796]], "O": [[3.953, 1.904, 1.349], [3.213, 0.077, 3.866], [4.75, 8.904, 2.562], [6.158, 5.502, 8.152], [3.242, 6.521, 9.426], [7.361, 1.803, 5.492], [6.732, 7.116, 4.451], [5.977, 5.143, 0.171], [6.28, 7.865, 0.146], [9.339, 6.868, 3.815], [8.651, 1.554, 0.388], [5.374, 3.002, 8.046], [2.944, 7.459, 3.658], [0.267, 10.054, 4.405], [3.269, 4.516, 1.664], [5.565, 4.2, 5.707], [9.014, 4.461, 6.925], [2.288, 1.13, 9.742], [1.122, 2.984, 1.8], [6.229, 2.526, 0.032], [5.283, 9.278, 5.233], [0.259, 5.018, 5.489], [0.772, 8.093, 10.645], [10.7, 6.142, 8.373], [0.486, 8.201, 2.611], [9.862, 10.183, 7.749], [4.685, 6.838, 5.959], [6.038, 0.907, 3.314], [6.05, 10.7, 0.915], [1.251, 2.485, 4.534], [1.643, 8.888, 8.386], [8.057, 4.884, 4.737], [8.037, 10.158, 9.689], [2.875, 4.94, 5.084], [6.14, 3.684, 2.596], [1.569, 3.934, 8.717], [10.627, 2.798, 10.207], [10.74, 10.582, 10.218], [1.714, 0.419, 6.68], [6.318, 8.341, 8.322], [3.906, 9.203, 10.095], [8.649, 9.361, 5.463], [10.353, 2.148, 7.702], [4.989, 1.197, 5.819], [7.697, 2.067, 8.466], [8.836, 7.822, 9.217], [7.119, 10.523, 7.024], [5.158, 6.3, 2.718], [3.84, 3.772, 10.091], [9.325, 10.004, 1.71], [5.111, 0.189, 8.526], [7.576, 9.696, 3.268], [8.153, 6.977, 6.791], [1.149, 5.643, 3.178], [2.214, 6.642, 7.185], [2.242, 8.743, 5.568], [9.078, 7.349, 1.202], [1.138, 5.58, 0.098], [8.909, 1.938, 2.974], [2.973, 2.633, 6.914], [2.479, 10.015, 1.527], [9.55, 4.711, 1.78], [10.694, 7.609, 5.887], [3.864, 2.744, 3.969], [8.407, 4.833, 9.66]], "Sc": [[7.202, 6.678, 9.531], [10.072, 4.287, 8.636]], "Ta": [[6.06, 1.378, 7.441], [4.95, 3.511, 0.99], [1.437, 6.975, 9.027], [4.943, 7.675, 4.034], [9.454, 6.025, 5.651]]}}, "run_times": ["melt and quench on the learned potential PET-MAD-S 1.6 (with VASP's single points, to correct its pressure), 6 runs (98 to 104 atoms): 4,525 to 10,614 s each on 4 vCPUs (AMD EPYC, Intel Xeon).", "r²SCAN+rVV10 relaxation in VASP, 6 runs (98 to 104 atoms): 654 to 6,585 s each on 16 vCPUs (AMD EPYC, Intel Xeon).", "r²SCAN response to a field in VASP, 4 runs (98 to 99 atoms): 2,054 to 3,970 s each on 16 vCPUs (AMD EPYC, Intel Xeon).", "r²SCAN+rVV10 force constants in VASP, 4 runs (98 to 99 atoms): 854 to 1,722 s each on 16 vCPUs (AMD EPYC).", "r²SCAN+rVV10 elastic constants in VASP, 6 runs (98 to 104 atoms): 1,663 to 2,507 s each on 16 vCPUs (AMD EPYC, Intel Xeon).", "HSE06 levels in VASP, 4 runs (98 to 99 atoms): 253 to 327 s each on 16 vCPUs (AMD EPYC).", "r²SCAN optical spectrum in VASP, 4 runs (98 to 99 atoms): 1,098 to 1,216 s each on 16 vCPUs (AMD EPYC, Intel Xeon).", "r²SCAN response to a field in VASP (again, by damped steps, as the Born charges had missed their sum rule) (98 atoms): 3,024 s on 16 vCPUs (AMD EPYC)."]}